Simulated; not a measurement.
{"formula": "Nb3Ni2Si", "space_group": "Fd-3m", "property": "phonon-limited electrical resistivity", "method": {"name": "Harmonic phonons and their coupling to the electrons by linear response in r²SCAN, without spin–orbit coupling, and then the Boltzmann equation, whose result our own script scales to the converged plasma energy", "program": "dft", "known_error": "In our tests it gave 0.35 to 1.6 times the measured resistivities of 37 compounds, and typically 0.85 times."}, "notes": ["The mesh of phonons stands for a supercell 11 Å wide. The electrons' smearing of 0.4 eV, with which the phonons were calculated, can hide a weak charge-density wave. For the sums over the Fermi surface, the phonons and their coupling were interpolated onto a much denser mesh.", "In our tests on 20 superconductors, λ in r²SCAN was typically 1.5 times the value inferred from experiment."], "caution": "Some of these results are doubtful; see the notes after them.", "structure": {"origin_choice": 2, "cell": {"a": 11.153}, "sites": [["Nb", "48f", 0.4212, 0.125, 0.125], ["Ni", "32e", 0.2071, 0.2071, 0.2071], ["Si", "16c", 0, 0, 0]], "relaxed_in": "r²SCAN", "starting_structure": "a calculated one from the Materials Project"}, "values": {"resistivity_300K_microohm_cm": 240, "resistivity_rise_300K_percent_per_K": 0.36, "resistivity_77K_microohm_cm": 41, "resistivity_of_8nm_wire_along_best_of_three_axes_300K_microohm_cm": 270, "current_weighted_mean_free_path_300K_nm": 1.3, "drude_lifetime_300K_fs": 7.4, "electronic_thermal_conductivity_by_wiedemann_franz_300K_W_per_m_K": 3.0, "plasma_energy_eV": 1.6, "root_mean_square_fermi_speed_1e6_m_per_s": 0.14, "states_of_both_spins_at_fermi_level_per_eV_per_atom": 0.78, "electron_phonon_coupling_lambda": 0.68, "transport_electron_phonon_coupling": 0.68, "phonon_energy_below_which_half_of_the_transport_coupling_lies_meV": 16, "phonon_energy_below_which_half_of_the_resistivity_at_77K_lies_meV": 14}, "ground_state": {"method": "r²SCAN", "program": "dft", "energy_above_hull_meV_per_atom": 56, "magnetic_order": "none"}, "notes_on_the_results": {"notes": ["In μΩ cm, the resistivity is 1207 times the transport coupling, λ_tr, over the square of the plasma energy in eV, times 0.96 for how fully 300 K excites the phonons, and times 0.84 for the rest: the current favours the states that scatter least, and the bands change within kT of the Fermi level. The rise with temperature and the value at 77 K are by Ziman's formula, which at 77 K lay 10 to 80% above the full Boltzmann equation in our tests.", "The mean free path is so short that a real crystal's resistivity would begin to saturate, below the value given. The wire is a square one along an edge of the cubic cell, whose walls scatter every electron diffusely. Wires in other directions may differ: in our two tests on cubic metals, they gave up to 7% more in NiAl, and about twice as much in ReO₃.", "The mean free path isn't scaled to the converged plasma energy, and its convergence with the mesh for the Fermi surface wasn't checked. With an eighth of the points on the mesh for the Fermi surface, the resistivity comes out 4% lower, and the wire's differs by 3%. The full mesh's density of states is within 3% of the converged one. The phonons' own mesh wasn't refined. At q = (0.5, 0.5, 0.5) in the reciprocal axes of the cell that is given, where a distortion would double the primitive cell, the phonons are merely interpolated, so an instability there could be missed."]}, "run_times": {"this_property": ["r²SCAN single point (24 atoms, 3×3×3 k-mesh): 9 s on 4 vCPUs (AMD EPYC).", "r²SCAN single point (24 atoms, 7×7×7 k-mesh): 9 s on 16 vCPUs (AMD EPYC).", "r²SCAN relaxation (24 atoms, 5×5×5 k-mesh, 2 steps): 8 s on 16 vCPUs (AMD EPYC).", "r²SCAN DFPT electron–phonon coupling with its ground state, Boltzmann resistivity and Eliashberg equations (24 atoms, 108 k-points, 4-point q-mesh, 2,048-point fine k- and q-mesh): 83 min on 60 vCPUs (Intel Xeon).", "Together these used 83 vCPU-hours."]}}